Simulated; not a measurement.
{"material": "amorphous Hf₄₇Zr₄₀Ti₁₃ oxide", "family": "amorphous high-κ oxides", "design": {"base": "Hf", "second": "Ti", "second_percent": 13, "third": "Zr", "third_percent": 40, "fourth": null, "fourth_percent": 0, "nitrogen": 0}, "nominal_atomic_percent": {"Hf": 15.67, "O": 66.67, "Ti": 4.33, "Zr": 13.33}, "method": "The learned potential PET-MAD-S 1.6 cooled 6 melts of about 100 atoms (starting temperature 3800 to 4400 K) at 84 to 97 K/ps, with its pressure corrected to DFT's, to 45% of their starting temperature, and then to 300 K in a few ps. r²SCAN+rVV10 then relaxed each glass's atoms and volume at 0 K. Springs kept the hot anions from pairing. So fast a quench leaves more disorder than a real glass has, and the composition may really crystallise or unmix. VASP then calculated the cells in r²SCAN+rVV10 at one k-point, without spin. A learned potential proposes how the ions follow a strain or a field, and directions in which it slides are pinned. That can leave one cell's modulus a fifth too high. The moduli are Voigt's averages, an upper bound. Neighbours are counted within 1.32 times the cation's usual distance to its three nearest anions, and their means are over the cations. The mean bond length averages each kind of bond's median. The formation energy is from the elements' crystals and molecules, with no correction. The electrons' responses are plain r²SCAN's. The spectrum is of independent electrons on a finer mesh, with the empty bands raised by HSE06's shift. Tauc's line is fitted where α is 30,000 to 200,000 per cm, and no gap is given where it ends well below the cells' lowest transitions. The index is at 633 nm, from ε∞ in a finite field, with that spectrum's dispersion.", "check_against_measurements": {"summary": "Against measurements on dense films and bulk glasses of oxides and oxynitrides, this method's mean error, and its root-mean-square error in a change, were: density 1% low and 5% (45 cases); Young's modulus 18% low and 21% (29 cases); index 1% high and 3% (34 cases); dielectric constant κ 3% low and 37% (76 cases); Tauc gap 13% low and 23% (31 cases, and 1 with no value). Over amorphous materials of all sorts, they were 1% high and 2% for 50 bond lengths, and 1% high and 13% for 53 coordination numbers. No formation energy or thermal conductivity was compared.", "properties": {"density": {"bar": "met", "least_change_taken_as_resolved": "12%"}, "Young's modulus": {"bar": "missed, with an error in a change of 21% (23% among films), against a bar of 11% and 64% for predicting no change", "least_change_taken_as_resolved": "26%"}, "refractive index": {"bar": "missed, with an error in a change of 4.1% among films, against a bar of 3.5% and 19% for predicting no change", "least_change_taken_as_resolved": "7%"}, "dielectric constant κ": {"bar": "missed, with an error in a change of 37% (45% among films), against a bar of 15% and 90% for predicting no change", "least_change_taken_as_resolved": "57%"}, "Tauc gap": {"bar": "missed, with an error in a change of 23%, against a bar of 9% and 39% for predicting no change", "least_change_taken_as_resolved": "26%"}, "mean bond length": {"bar": "missed, with an error in a change of 2.7% among films, against a bar of 2% and 22% for predicting no change", "least_change_taken_as_resolved": "4%"}, "mean coordination number": {"bar": "missed, with an error in a change of 13% (15% among films), against a bar of 10% and 69% for predicting no change", "least_change_taken_as_resolved": "17%"}}}, "known_limit": "In the comparison with measurements, five of nine films with much La or Zr had a calculated κ of 1.6 to 1.8 times the measured one, though two of LaLuO₃ had a third too little. So a rise in κ that comes from adding either may not be real.", "density_g_per_cm3": {"mean": 7.439, "standard_error": 0.072, "cells": 6}, "youngs_modulus_gpa": {"mean": 152.403, "standard_error": 5.709, "cells": 6}, "refractive_index": {"mean": 2.211, "standard_error": 0.018, "cells": 4}, "static_dielectric_constant": {"mean": 23.253, "standard_error": 0.736, "cells": 4}, "tauc_gap_ev": {"mean": 4.392, "standard_error": 0.128, "cells": 4}, "mean_coordination": {"mean": 6.565, "standard_error": 0.052, "cells": 6}, "mean_bond_length_angstrom": {"mean": 2.106, "standard_error": 0.004, "cells": 6}, "formation_energy_ev_per_atom": {"mean": -3.657, "standard_error": 0.004, "cells": 6}, "neighbours": {"Hf": {"O": {"number": 6.66, "median_distance_angstrom": 2.11}}, "O": {"Hf": {"number": 1.565, "median_distance_angstrom": 2.11}, "Ti": {"number": 0.362, "median_distance_angstrom": 1.941}, "Zr": {"number": 1.355, "median_distance_angstrom": 2.145}}, "Ti": {"O": {"number": 5.577, "median_distance_angstrom": 1.941}}, "Zr": {"O": {"number": 6.775, "median_distance_angstrom": 2.145}}}, "spectrum": {"note": "Near and below the gap it includes the defect states that so fast a quench leaves.", "photon_energy_ev": [3.4, 3.9, 4.4, 4.9, 5.4, 5.9, 6.4, 6.9, 7.4], "epsilon_2": [0.0, 0.0, 0.021, 0.297, 0.948, 1.736, 2.672, 3.844, 4.906]}, "notes_on_the_results": {"remarks": ["HSE06's highest filled and lowest empty levels at Γ, which may be a defect's, lie 3.99, 4.27, 4.63, 4.45 eV apart in the cells. It puts the six levels on each side of the gap 1.23 eV further apart, on average, than r²SCAN does.", "Tauc's line is fitted to the cells' mean r²SCAN spectrum of independent electrons, raised by that much, where α is 30,000 to 200,000 cm⁻¹. α first reaches 10,000 cm⁻¹ at 4.65 eV and 100,000 cm⁻¹ at 5.45 eV.", "The cells' own indices are 2.216, 2.251, 2.165, 2.209, and those cells' mean density is 7.479 g/cm³."]}, "run_times": ["melt and quench on the learned potential PET-MAD-S 1.6 (with VASP's single points, to correct its pressure), 6 runs (99 to 102 atoms): 4,411 to 9,282 s each on 4 vCPUs (AMD EPYC, Intel Xeon).", "r²SCAN+rVV10 relaxation in VASP, 6 runs (99 to 102 atoms): 342 to 753 s each on 16 vCPUs (AMD EPYC).", "r²SCAN response to a field in VASP, 4 runs (99 to 102 atoms): 1,012 to 1,891 s each on 16 vCPUs (AMD EPYC, Intel Xeon).", "r²SCAN+rVV10 force constants in VASP, 4 runs (99 to 102 atoms): 880 to 944 s each on 16 vCPUs (AMD EPYC).", "r²SCAN+rVV10 elastic constants in VASP, 6 runs (99 to 102 atoms): 986 to 2,617 s each on 16 vCPUs (AMD EPYC).", "HSE06 levels in VASP, 4 runs (99 to 102 atoms): 157 to 264 s each on 16 vCPUs (AMD EPYC, Intel Xeon).", "r²SCAN optical spectrum in VASP, 4 runs (99 to 102 atoms): 582 to 1,107 s each on 16 vCPUs (AMD EPYC, Intel Xeon)."]}